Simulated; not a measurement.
{"formula": "AgInSe2", "space_group": "I-42d", "property": "the gap, split-off energies, and Rashba and valley splittings of an insulator", "method": {"name": "a study of the band edges with spin–orbit coupling, starting from the crystal as relaxed in r²SCAN+rVV10", "program": "dft", "settings": {"functional": "r2SCAN"}, "run_in": "r²SCAN with spin–orbit coupling", "as_run": ["The DFT code calculated the crystal again in r²SCAN with spin–orbit coupling, self-consistently and with no atom moved."], "in_general": "The DFT code finds the band edges self-consistently with spin–orbit coupling, on the ground state's structure. A Rashba or other linear coefficient is half the slope at which the spins' branches part, from where time reversal joins them. In r²SCAN, split-off energies lie typically 5% under the measurements in Carrier and Wei (arXiv:cond-mat/0403409). One giant Rashba splitting matches Sakano's photoemission (arXiv:1205.3005). The gaps are too narrow. The DFT code gives the levels and spins. Our own scripts take their differences and slopes, and take the crystal field out of a split-off energy by Hopfield's model."}, "notes": ["The DFT code calculated the crystal again in r²SCAN with spin–orbit coupling, self-consistently and with no atom moved."], "values": {"band_gap_with_spin–orbit_coupling_in_r²SCAN_in_eV": 0.37, "split-off_energy_of_the_valence_edge_in_r²SCAN_in_eV": 0.205, "spin_splitting_at_the_valence_edge_in_r²SCAN_in_meV": 8, "linear_coefficient_of_the_valence_edge's_spin_splitting_in_r²SCAN_in_eV_Å": 0.26, "share_of_Rashba's_pattern_in_the_valence_edge's_spins_in_r²SCAN_in_%": 0, "share_of_the_valence_edge's_spins_on_one_axis_in_r²SCAN_in_%": 50, "overall_share_of_the_valence_edge's_spins_on_one_axis_in_r²SCAN_in_%": 50, "split-off_energy_of_the_conduction_edge_in_r²SCAN_in_eV": null, "spin_splitting_at_the_conduction_edge_in_r²SCAN_in_meV": 0, "linear_coefficient_of_the_conduction_edge's_spin_splitting_in_r²SCAN_in_eV_Å": 0.12, "share_of_Rashba's_pattern_in_the_conduction_edge's_spins_in_r²SCAN_in_%": 0, "share_of_the_conduction_edge's_spins_on_one_axis_in_r²SCAN_in_%": 50, "overall_share_of_the_conduction_edge's_spins_on_one_axis_in_r²SCAN_in_%": 50, "valley_splitting_of_the_valence_edge_in_r²SCAN_in_meV": 0}, "structure": {"cell": {"a": 6.124, "c": 11.774}, "sites": [["Ag", "4a", 0, 0, 0], ["In", "4b", 0, 0, 0.5], ["Se", "8d", 0.2556, 0.25, 0.125]], "relaxed_in": "r²SCAN+rVV10", "starting_structure": "a measured one from the Crystallography Open Database"}, "notes_on_the_results": {"notes": ["Band gap with the coupling: 0.37 eV, indirect, from a point near k = (0.02, 0, 0) to Γ, against 0.41 eV without it. At the conduction edge's k-point the direct gap is only 1.8 meV wider. Here k is in the reciprocal axes of the conventional cell.", "Without the coupling, the valence edge at Γ has three levels within 180 meV. With it, the second pair of levels there lies 141 meV lower than the first, and the third 312 meV lower. That fits one threefold level which the crystal field has split, with a split-off energy of 205 meV, though the levels' orbitals weren't examined.", "Without the coupling, the conduction edge isn't a threefold level that lies clear of the other bands, so it gets no split-off energy.", "Spins at the valence edge: the band's two branches lie 8.5 meV apart. The edge lies 0.016 Å⁻¹ from Γ, where time reversal makes them meet, and 1.8 meV higher than the band there. Near Γ they part by 2αk, with a linear coefficient α of 0.26 eV Å across [0 0 1] and next to nothing along it. The spins turn the opposite way to k as k goes round the point, in Dresselhaus's pattern. Their component along any one axis makes up at most 50% of their squared length, with each direction of k weighted by its splitting squared. By the same measure, Rashba's pattern makes up 0%.", "Spins at the conduction edge: the band's two branches lie within 1 meV of each other. Near Γ they part by 2αk, with a linear coefficient α of 0.12 eV Å across [0 0 1] and next to nothing along it. The spins turn the opposite way to k as k goes round the point, in Dresselhaus's pattern. Their component along any one axis makes up at most 50% of their squared length, with each direction of k weighted by its splitting squared. By the same measure, Rashba's pattern makes up 0%."]}, "run_times": {"this_calculation": ["r²SCAN single point, 2 runs (8 atoms): 12 s (75 k-points) and 18 s (200 k-points) on 4 vCPUs (AMD EPYC).", "r²SCAN single point with band energies, 2 runs (8 atoms, 5×5×5 k-mesh): 8 s (bands at 3 k-points) and 47 s (bands at 70 k-points) on 4 vCPUs (AMD EPYC).", "r²SCAN+SOC single point with band energies (8 atoms, 75 k-points, with a search for the band edges over many further k-points): 2.0 min on 16 vCPUs (AMD EPYC).", "Together these used 38 vCPU-minutes."]}}